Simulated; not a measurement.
{"formula": "HoN", "space_group": "Fm-3m", "property": "relaxed structure and ground state", "method": {"name": "rVV10", "program": "VASP 6.6.1", "in_general": "The crystal is relaxed with density functional theory in VASP, a plane-wave PAW code, using rVV10, a nonlocal van der Waals functional, with spin. DFT starts from a learned potential's guess (PET-MAD or PET-OMat) where that lies near the starting structure, and from the starting structure too where the guess goes far. A few collinear magnetic orders are tried wherever a moment survives, and the relaxation keeps the starting symmetry unless such an order lowers it. All this is at 0 K, for perfectly ordered crystals, without zero-point energy, spin–orbit coupling or a Hubbard U. VASP gives the energies, forces and stresses, and our own optimiser moves the atoms and the cell, with the stress corrected for the finite cutoff.", "caveats": ["Holding 4f in the core can leave false steps in formation energy against La and Lu, which keep it in the valence. We haven't measured them in rVV10. A frozen 4f shell overstates the lanthanides' contraction. In our r²SCAN tests against measured cells, insulators' volumes were typically 2% too large with Pr or Nd and 1 to 2% too small with Dy to Tm, against 0.5% too large with Y, La or Lu.", "Our PAW files hold the 4f electrons of Ho in the core, as those of a trivalent ion, so its 4f moments and levels are left out unless a method treats that shell by name."]}, "notes": ["Ho is calculated as trivalent, with its 4f electrons held in the core, so their moment and levels are left out.", "Holding 4f in the core can leave false steps in formation energy against La and Lu, which keep it in the valence. We haven't measured them in rVV10. A frozen 4f shell overstates the lanthanides' contraction. In our r²SCAN tests against measured cells, insulators' volumes were typically 2% too large with Pr or Nd and 1 to 2% too small with Dy to Tm, against 0.5% too large with Y, La or Lu."], "structure": {"cell": {"a": 4.91}, "sites": [["Ho", "4a", 0, 0, 0], ["N", "4b", 0.5, 0.5, 0.5]], "relaxed_in": "rVV10", "starting_structure": "a measured one from the Crystallography Open Database", "before_relaxation": {"space_group": "Fm-3m", "cell": {"a": 4.87}, "sites": [["Ho", "4a", 0, 0, 0], ["N", "4b", 0.5, 0.5, 0.5]]}}, "values": {"volume_Å3_per_atom": 14.8, "density_g_per_cm3": 10.04, "formation_energy_eV_per_atom": -1.83, "band_gap_eV": 0.13, "least_direct_gap_eV": 0.52, "magnetic_order_without_4f_moments": "none"}, "measured": ["Measured at an unlisted temperature: a = 4.870 Å (Child et al., Physical Review 131, 922, 1963; COD 1537714). The relaxed volume is 2.5% larger."], "notes_on_the_results": {"notes": ["Relaxed HoN: space group Fm-3m, 2 atoms in the primitive cell, 14.80 Å³ per atom, 10.04 g/cm³", "Neighbours: Ho has 6 N at 2.46 Å and 12 Ho at 3.47 Å [HoN₆ octahedron]. N has 6 Ho at 2.46 Å.", "Formation energy: −1.830 eV per atom, from hcp Ho (space group P6_3/mmc) and N₂ molecules.", "Magnetism: no moments survive from a start with parallel spins. Ho's 4f moment is left out, since its 4f electrons are held in the core.", "Band gap (rVV10): 0.13 eV, indirect, from Γ to X. The least direct gap is 0.52 eV, at X."]}, "run_times": {"this_calculation": ["VASP, rVV10 single point, 3 runs (2 atoms): from 11 s (9×9×9 k-mesh) to 17 s (12×12×12 k-mesh) on 16 vCPUs (AMD EPYC), summing to 41 s.", "The learned potential PET-OMat, finite-difference Hessian to precondition DFT's relaxation (2 atoms): 8 s on 4 vCPUs (AMD EPYC).", "VASP, rVV10 relaxation (2 atoms, 7×7×7 k-mesh, 3 steps): 20 s on 16 vCPUs (AMD EPYC).", "VASP, rVV10 single point with band energies (2 atoms, 9×9×9 k-mesh, bands at 146 k-points): 20 s on 16 vCPUs (AMD EPYC).", "Together these used 22 vCPU-minutes."]}}